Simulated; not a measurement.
{"subject": "2H-MoS₂ with Br on 1% of the S sites (3.7×10²⁰ cm⁻³)", "series": ["Dopants on 1% of the S sites of 2H-MoS₂ (3.7×10²⁰ cm⁻³)", "Br on S in 2H-MoS₂"], "host": {"name": "2H-MoS₂", "space_group": "P6_3/mmc", "conventional_vectors_ang": {"a": [3.173, 0.0, 0.0], "b": [-1.587, 2.748, 0.0], "c": [0.0, 0.0, 12.436]}, "about": "Its lattice was relaxed beforehand in our DFT code, with r²SCAN+rVV10. It's the bulk layered crystal, and not a monolayer. Where the cell has several layers, only one holds a dopant.", "conduction_edge_at": "0.53 of the way from Γ to K", "valence_edge_at": "Γ"}, "cell": {"about": "One neutral dopant in a periodic cell with the undoped lattice, so the dopants form an ordered array, all of them substitutional, with no pairs, clusters or compensating defects. It doesn't show whether so much can be dissolved, or how much of it would be active in a real sample. In particular, one neutral dopant can't form a negative DX centre by taking another's electron.", "formula": "Mo50S99Br", "nearest_dopants_apart_ang": 12.4, "vectors_ang": [[0.0, 0.0, -12.436], [7.933, -13.74, 0.0], [-7.933, -13.74, 0.0]]}, "structure": {"method": "r²SCAN+rVV10 in VASP 6.6.1 (our patched build), on a k-mesh of 3×3×3, through Γ, with our own optimiser. PBEsol first relaxed 6 starts with no symmetry in a cell of 72 atoms: the dopant on its site, with its neighbours moved out or in, with a bond broken in either of two ways, and shaken. r²SCAN+rVV10 then relaxed the lowest few there, each with the symmetry that it nearly had, and the best once more with no symmetry and a bond stretched. The lowest, and up to three others that might be lower at this concentration, were then relaxed in this cell. A form with less symmetry is taken only if it's lower by about 0.03 eV. In r²SCAN+rVV10, a dopant whose valence differs from the replaced atom's began with a moment, and unless one is given lost it, or was lower without it. A hybrid's own relaxation, which wasn't run, might trap a carrier that this leaves free.", "site": "S site, beside 3 Mo", "point_group": "m", "keeps_the_site's_symmetry": false, "dopant's_move_ang": 0.33, "bonds_ang": ["Mo 2.607", "Mo 2.607", "Mo 2.781"], "moment_bohr_magnetons": 1.0, "the_replaced_atom's_bonds_ang": ["Mo 2.405", "Mo 2.405", "Mo 2.405"], "atoms_near_the_dopant_ang": ["Br 0.000 0.000 0.000", "Mo 0.066 1.829 1.856", "Mo -1.551 -0.971 1.856", "Mo 1.722 -0.994 1.945", "S -1.532 2.736 0.317", "S -3.136 -0.041 0.317", "S -1.526 -2.818 0.322", "S 1.677 2.731 0.322", "S 1.675 -2.795 0.343", "S 3.258 -0.054 0.343", "S 0.075 1.796 -2.800", "S -1.518 -0.963 -2.800", "S 0.074 -0.043 3.374", "S 1.664 -0.961 -2.798", "Mo -3.095 1.787 1.881", "Mo 0.072 -3.708 1.886", "Mo 3.247 1.792 1.886"], "other_forms": [{"energy_over_it_eV": 0.04, "site": "S site, beside 3 Mo", "point_group": "3m", "keeps_the_site's_symmetry": true, "dopant's_move_ang": 0.28, "bonds_ang": ["Mo 2.634", "Mo 2.634", "Mo 2.634"], "moment_bohr_magnetons": 0.94}], "notes": ["Another site or form lies close, and the other methods might prefer it."]}, "lattice_strain": {"method": "r²SCAN+rVV10 in VASP 6.6.1 (our patched build): the doped cell's stress, less the undoped cell's and corrected for the plane waves' cutoff and the forces left on its atoms, over the host's stiffness. This is the strain that would free the cell, to first order, averaged over the dopant's orientations. It includes the free carriers' own effect. The bands below are at the undoped lattice, and the gap's further change is the undoped host's under this strain, in r²SCAN+rVV10.", "known_error": "Against measured lattices, for 17 dopants in Si, Ge, diamond, GaAs, GaSb and two oxides, the median error in the strain over the dopants' density was 0.25 Å³, or 9%, with every sign right, which passed our check. In those oxides, Nb's in SrTiO₃ was 1% too large, and Sn's in In₂O₃ 37% too small. It has no layered host.", "mean_linear_strain_percent": 0.108, "by_axis_percent": {"across c": 0.066, "along c": 0.194}, "linear_strain_over_the_dopants'_density_ang3": 2.94, "gap's_further_change_eV": 0.009}, "bands": {"method": "Each method is a self-consistent run in VASP 6.6.1 (our patched build) on the structure above, with a Gaussian smearing of 0.08 eV and no spin–orbit coupling. Our own script unfolds its orbitals by projecting them on the host's Bloch states. A doped cell's band edge is where most of the weight of the host's edge state has gone, so the dopant's own states may lie in the gap beyond it. Where the dopant splits degenerate states, an edge or valley is the mean of those that fold onto one k-point of the cell. Changes are from the same cell with no dopant, and an edge's own shift is against the mean potential at the cores of the host's atoms beyond the dopant's neighbours. A share on an atom is that of the weight within all the atoms' spheres. Carriers count as free where over half of their orbital (or 35%, if that gives a whole number of them) lies on the host's few states nearest the edge, or nearly all on its nearest dozen, and the edge itself holds some. Two filled orbitals that share one such state evenly count as one. The plane waves reach 330 eV, with the PAW files Br_GW, Mo_sv and S_GW. The array folds host states near the conduction edge onto each other, and the dopant's self-consistent potential mixes them. The scattering potential is the root-mean-square matrix element between those that first become nearly level, about 0.01 eV from the edge and 0.79 Å⁻¹ apart, times the cell's volume. Where a second band is nearly level at the same wavevector, the mean includes the element with it too, which may be zero by symmetry. In the Born approximation the rate of scattering between them goes as its square. It isn't a mobility, and says nothing of scattering between other states. It's left out where the dopant mixes them strongly with further levels. Levels are from the doped cell's valence edge, and their ranges are over the k-points that were run. The dopant's own are the states with over a quarter of their weight on it, within the energies that were looked at.", "known_error": "Which of a dopant's carriers are bound, and its own levels, weren't checked against measurements, and one dopant in a cell can't be a mixture of charge states. Mo on 6.25% of In₂O₃'s In sites has no free electrons here in HSE06, though measured Mo-doped films have 2 to 5×10²⁰ cm⁻³. In our tests on F in ZnO and Al in Si, a cutoff of 620 eV with finer grids moved the meta-GGAs' change of gap, Fermi level and mass by at most 1%. For Al in 54 atoms of Si, a finer k-mesh moved HSE06's by 3%, 1% and under 1%. The array's shape matters. For 147 dopants in two shapes of cell, scaled to one concentration, r²SCAN's change of gap differed by a median of 0.012 eV (28% of it), and for one in ten by over 0.04 eV, or more than its own size. ", "r²SCAN, a meta-GGA": {"k_mesh": "3×3×3, through Γ", "spin": "It was started with a moment, and the array's moments are all parallel. An edge's level is the two spins' mean.", "outcome": "It gives no free carriers.", "moment_bohr_magnetons": {"cell": 1.0, "in_the_dopant's_sphere": 0.06, "in_its_neighbours'": 0.81}, "undoped_gap_eV": 1.03, "gap_change_eV": -0.014, "conduction_edge": {"shift_eV": -0.021, "weight_kept_percent": 80, "on_the_dopant_percent": 1.9, "split_in_the_majority_spin_between": [{"shift_eV": -0.345, "weight_percent": 10}, {"shift_eV": -0.055, "weight_percent": 30}, {"shift_eV": 0.007, "weight_percent": 50}], "minority_spin_over_majority_eV": -0.009}, "valence_edge": {"shift_eV": -0.007, "weight_kept_percent": 99, "on_the_dopant_percent": 0.1, "minority_spin_over_majority_eV": 0.011}, "gap_between_the_cell's_filled_and_empty_bands_at_the_k_points_run_eV": 0.225, "next_valleys": [{"band": "conduction", "at": "K", "from_the_edge_when_undoped_eV": 0.064, "change_eV": 0.022}], "impurity_bands_in_the_gap": [{"spin": "majority", "mean_eV": 0.72, "range_eV": [0.69, 0.75], "filled_percent": 99, "on_the_dopant_percent": 10, "on_its_neighbours_percent": 60, "can_hold_electrons": 1}], "energies_looked_at_eV": [-1.1, 1.8], "notes": ["The cell's own gap is narrower than that between these edges, since other states lie between them."]}, "TASK, a meta-GGA made for band gaps": {"k_mesh": "3×3×3, through Γ", "spin": "It was started with a moment, and the array's moments are all parallel. An edge's level is the two spins' mean.", "outcome": "It gives no free carriers.", "moment_bohr_magnetons": {"cell": 1.0, "in_the_dopant's_sphere": 0.06, "in_its_neighbours'": 0.93}, "undoped_gap_eV": 1.226, "gap_change_eV": -0.011, "conduction_edge": {"shift_eV": -0.018, "weight_kept_percent": 66, "on_the_dopant_percent": 1.9, "split_in_the_majority_spin_between": [{"shift_eV": -0.103, "weight_percent": 15}, {"shift_eV": -0.008, "weight_percent": 64}, {"shift_eV": 0.149, "weight_percent": 9}], "minority_spin_over_majority_eV": -0.023}, "valence_edge": {"shift_eV": -0.006, "weight_kept_percent": 99, "on_the_dopant_percent": 0.1, "minority_spin_over_majority_eV": 0.013}, "gap_between_the_cell's_filled_and_empty_bands_at_the_k_points_run_eV": 0.258, "next_valleys": [{"band": "conduction", "at": "K", "from_the_edge_when_undoped_eV": -0.072, "change_eV": 0.007}], "impurity_bands_in_the_gap": [{"spin": "majority", "mean_eV": 0.83, "range_eV": [0.8, 0.85], "filled_percent": 100, "on_the_dopant_percent": 10, "on_its_neighbours_percent": 61, "can_hold_electrons": 1}, {"spin": "majority", "mean_eV": 1.16, "range_eV": [1.11, 1.22], "filled_percent": 0, "on_the_dopant_percent": 5, "on_its_neighbours_percent": 46, "can_hold_electrons": 1}], "energies_looked_at_eV": [-1.2, 1.9], "notes": ["The cell's own gap is narrower than that between these edges, since other states lie between them.", "In this method the undoped conduction band has another state 0.07 eV further into the gap than the edge that is followed, and so a narrower gap than is given."]}, "LAK, a meta-GGA made for gaps and bonding": {"k_mesh": "3×3×3, through Γ", "spin": "It was started with a moment, and the array's moments are all parallel. An edge's level is the two spins' mean.", "outcome": "It gives no free carriers.", "moment_bohr_magnetons": {"cell": 1.0, "in_the_dopant's_sphere": 0.07, "in_its_neighbours'": 0.95}, "undoped_gap_eV": 1.08, "gap_change_eV": -0.011, "conduction_edge": {"shift_eV": -0.018, "weight_kept_percent": 83, "on_the_dopant_percent": 1.6, "split_in_the_majority_spin_between": [{"shift_eV": -0.453, "weight_percent": 7}, {"shift_eV": -0.054, "weight_percent": 29}, {"shift_eV": 0.003, "weight_percent": 54}], "minority_spin_over_majority_eV": -0.004}, "valence_edge": {"shift_eV": -0.008, "weight_kept_percent": 99, "on_the_dopant_percent": 0.1, "minority_spin_over_majority_eV": 0.014}, "gap_between_the_cell's_filled_and_empty_bands_at_the_k_points_run_eV": 0.345, "next_valleys": [{"band": "conduction", "at": "K", "from_the_edge_when_undoped_eV": 0.038, "change_eV": 0.025}], "scattering_potential_for_electrons_eV_ang3": 51.0, "impurity_bands_in_the_gap": [{"spin": "majority", "mean_eV": 0.66, "range_eV": [0.63, 0.68], "filled_percent": 100, "on_the_dopant_percent": 10, "on_its_neighbours_percent": 61, "can_hold_electrons": 1}], "energies_looked_at_eV": [-1.1, 1.8], "notes": ["The cell's own gap is narrower than that between these edges, since other states lie between them."]}, "no_result": {"HSE06": "It wasn't run in this cell."}, "agreement": "The methods agree on the number of free carriers. At the undoped lattice the gap narrows in r²SCAN, TASK and LAK."}, "run_times": ["PBEsol relaxation of a doped cell in VASP, 6 runs (72 atoms): 457 to 1,578 s each on 8 vCPUs (AMD EPYC).", "r²SCAN+rVV10 relaxation of a doped cell in VASP, 5 runs (72 to 150 atoms): 838 to 8,651 s each on 32 vCPUs (AMD EPYC).", "r²SCAN bands of the doped cell in VASP (150 atoms): 8,939 s on 32 vCPUs (AMD EPYC).", "r²SCAN bands of the undoped cell in VASP (150 atoms): 2,650 s on 32 vCPUs (AMD EPYC).", "TASK bands of the doped cell in VASP (150 atoms): 6,876 s on 32 vCPUs (AMD EPYC).", "TASK bands of the undoped cell in VASP (150 atoms): 2,311 s on 32 vCPUs (Intel Xeon).", "LAK bands of the doped cell in VASP (150 atoms): 9,715 s on 32 vCPUs (Intel Xeon).", "LAK bands of the undoped cell in VASP (150 atoms): 1,501 s on 32 vCPUs (Intel Xeon).", "r²SCAN+rVV10 stress of the doped cell in VASP (150 atoms): 18,575 s on 32 vCPUs (AMD EPYC).", "r²SCAN+rVV10 stress of the undoped cell in VASP (150 atoms): 3,238 s on 32 vCPUs (AMD EPYC)."]}